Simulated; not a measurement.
{"material": "amorphous Ta₀.₈Mg₀.₂O₂.₂ on GaN", "family": "amorphous insulators on GaN and silicon carbide", "design": {"channel": "GaN", "host": "Ta", "guest": "Mg", "share": 0.2, "nitrogen": 0}, "what": "one periodic stack of amorphous Ta₀.₈Mg₀.₂O₂.₂ and GaN(0001), with two interfaces", "formula": "Ga120Mg7Ta28H18N120O86", "method": "Quenched from the melt with the learned potential PET-MAD, and partly relaxed in r²SCAN with the channel's inner planes held. The barriers use this stack's line-up, HSE06 edges for the channel, and dielectric-dependent PBE0 edges for the vibrating glass. The channel is two mirrored halves, whose backs are capped with hydrogen and face each other across a gap.", "check_against_measurements": {"summary": "Barriers for holes were compared with 18 photoemission values from three groups, mostly of simple oxides on GaN. A change of insulator within one group's values was 0.63 eV off, against 1.03 eV for predicting no change, but among the metal oxides alone it was hardly better than predicting no change. Barriers for electrons failed the same check (1.6 eV off, no better than no change), and oxynitrides, the interface's own dipole and the other properties are unchecked.", "properties": {"barrier for holes": {"bar": "missed, with an error in a change of 0.63 eV, where 0.5 was allowed and predicting no change gives 1.03", "least_change_taken_as_resolved": "0.65 eV"}}, "failed": {"barrier for electrons": "an error in a change of 1.63 eV, against a bar of 0.50 and 1.60 for predicting no change"}}, "known_limit": "Against 12 measured cases on GaN and SiC, ten of this method's conduction edges were within about 0.8 eV, as often high as low. MgO's was about 3 eV too low, and that of an oxide of Al and Ti 1.5 eV too high. So a change in the barrier for electrons between insulators was no better than predicting none.", "caveats": ["By our own rule, a cell is partly crystallised if its cations' strongest Bragg peak is over half a perfect crystal's. Glassy ones have 0.15 to 0.4 of it, and some lie between.", "The hybrid's gaps of these glasses can miss those of real films by about 2 eV either way. Silica's is 9.9 eV against a measured 8.9 (Afanas'ev and Stesmans, 2000), and MgO's barriers on GaN are 2.3 eV for holes and 0.1 for electrons, against a measured 1.2 and 2.8 (Supardan and colleagues, 2019)."], "against_photoemission": "This very pair wasn't compared. In the check's Ta₂O₅ on GaN, the insulator's conduction edge over the channel's valence edge is 0.78 eV above one group's measured value, and the barrier for holes is 0.44 eV above one group's measured value. This design may miss by another amount.", "quench_ps": 13.8, "partly_crystallised": false, "strongest_bragg_peak_of_the_cations": 0.21, "barriers_ev": {"electrons": 2.242, "holes": 0.514}, "r2scan_gap_at_one_k_point_ev": 2.018, "largest_force_left_ev_angstrom": 0.106, "structure_from_learned_potential": {"lattice_angstrom": [[9.567, 5.524, 0.0], [-9.567, 5.524, 0.0], [0.0, 0.0, 47.356]], "sites_fractional": [["Ga", 0.9999, 0.4968, 0.5927], ["Ga", 0.1696, 0.8352, 0.5933], ["Ga", 0.005, 0.0001, 0.59], ["Ga", 0.1653, 0.3341, 0.5936], ["Ga", 0.3362, 0.6684, 0.5914], ["Ga", 0.3358, 0.1646, 0.5929], ["Ga", 0.5027, 0.5005, 0.5921], ["Ga", 0.6704, 0.836, 0.5907], ["Ga", 0.501, 0.0001, 0.5907], ["Ga", 0.6673, 0.3357, 0.5907], ["Ga", 0.8405, 0.6688, 0.5916], ["Ga", 0.8346, 0.1644, 0.5927], ["N", 0.1666, 0.6658, 0.5802], ["N", 0.3332, 0.9984, 0.578], ["N", 0.1713, 0.1711, 0.5796], ["N", 0.3337, 0.4986, 0.5794], ["N", 0.5027, 0.8341, 0.5778], ["N", 0.4996, 0.3339, 0.5785], ["N", 0.6712, 0.6675, 0.5793], ["N", 0.8372, 0.0011, 0.5783], ["N", 0.6699, 0.1686, 0.5793], ["N", 0.8365, 0.5007, 0.5782], ["N", 0.0045, 0.8327, 0.5777], ["N", 0.9991, 0.3313, 0.5788], ["Ga", 0.1663, 0.6668, 0.5381], ["Ga", 0.3326, 0.9996, 0.5374], ["Ga", 0.1681, 0.1681, 0.538], ["Ga", 0.333, 0.4992, 0.5379], ["Ga", 0.5001, 0.8333, 0.537], ["Ga", 0.4994, 0.3332, 0.5375], ["Ga", 0.6674, 0.6665, 0.5377], ["Ga", 0.8339, 0.0005, 0.5372], ["Ga", 0.6675, 0.1671, 0.5376], ["Ga", 0.8342, 0.5003, 0.5373], ["Ga", 0.0009, 0.8328, 0.5371], ["Ga", 1.0, 0.3331, 0.5378], ["N", 0.0, 0.5, 0.5241], ["N", 0.1667, 0.8333, 0.5241], ["N", 0.0, 0.0, 0.5241], ["N", 0.1667, 0.3333, 0.5241], ["N", 0.3333, 0.6667, 0.5241], ["N", 0.3333, 0.1667, 0.5241], ["N", 0.5, 0.5, 0.5241], ["N", 0.6667, 0.8333, 0.5241], ["N", 0.5, 0.0, 0.5241], ["N", 0.6667, 0.3333, 0.5241], ["N", 0.8333, 0.6667, 0.5241], ["N", 0.8333, 0.1667, 0.5241], ["Ga", 0.0, 0.5, 0.4828], ["Ga", 0.1667, 0.8333, 0.4828], ["Ga", 0.0, 0.0, 0.4828], ["Ga", 0.1667, 0.3333, 0.4828], ["Ga", 0.3333, 0.6667, 0.4828], ["Ga", 0.3333, 0.1667, 0.4828], ["Ga", 0.5, 0.5, 0.4828], ["Ga", 0.6667, 0.8333, 0.4828], ["Ga", 0.5, 0.0, 0.4828], ["Ga", 0.6667, 0.3333, 0.4828], ["Ga", 0.8333, 0.6667, 0.4828], ["Ga", 0.8333, 0.1667, 0.4828], ["N", 0.1667, 0.6667, 0.4693], ["N", 0.3333, 1.0, 0.4693], ["N", 0.1667, 0.1667, 0.4693], ["N", 0.3333, 0.5, 0.4693], ["N", 0.5, 0.8333, 0.4693], ["N", 0.5, 0.3333, 0.4693], ["N", 0.6667, 0.6667, 0.4693], ["N", 0.8333, 1.0, 0.4693], ["N", 0.6667, 0.1667, 0.4693], ["N", 0.8333, 0.5, 0.4693], ["N", 0.0, 0.8333, 0.4693], ["N", 1.0, 0.3333, 0.4693], ["Ga", 0.1667, 0.6667, 0.428], ["Ga", 0.3333, 1.0, 0.428], ["Ga", 0.1667, 0.1667, 0.428], ["Ga", 0.3333, 0.5, 0.428], ["Ga", 0.5, 0.8333, 0.428], ["Ga", 0.5, 0.3333, 0.428], ["Ga", 0.6667, 0.6667, 0.428], ["Ga", 0.8333, 1.0, 0.428], ["Ga", 0.6667, 0.1667, 0.428], ["Ga", 0.8333, 0.5, 0.428], ["Ga", 0.0, 0.8333, 0.428], ["Ga", 1.0, 0.3333, 0.428], ["N", 0.0, 0.5, 0.4144], ["N", 0.1667, 0.8333, 0.4144], ["N", 0.0, 0.0, 0.4144], ["N", 0.1667, 0.3333, 0.4144], ["N", 0.3333, 0.6667, 0.4144], ["N", 0.3333, 0.1667, 0.4144], ["N", 0.5, 0.5, 0.4144], ["N", 0.6667, 0.8333, 0.4144], ["N", 0.5, 0.0, 0.4144], ["N", 0.6667, 0.3333, 0.4144], ["N", 0.8333, 0.6667, 0.4144], ["N", 0.8333, 0.1667, 0.4144], ["Ga", 0.0, 0.5, 0.3731], ["Ga", 0.1667, 0.8333, 0.3731], ["Ga", 0.0, 0.0, 0.3731], ["Ga", 0.1667, 0.3333, 0.3731], ["Ga", 0.3333, 0.6667, 0.3731], ["Ga", 0.3333, 0.1667, 0.3731], ["Ga", 0.5, 0.5, 0.3731], ["Ga", 0.6667, 0.8333, 0.3731], ["Ga", 0.5, 0.0, 0.3731], ["Ga", 0.6667, 0.3333, 0.3731], ["Ga", 0.8333, 0.6667, 0.3731], ["Ga", 0.8333, 0.1667, 0.3731], ["N", 0.1667, 0.6667, 0.3596], ["N", 0.3333, 1.0, 0.3596], ["N", 0.1667, 0.1667, 0.3596], ["N", 0.3333, 0.5, 0.3596], ["N", 0.5, 0.8333, 0.3596], ["N", 0.5, 0.3333, 0.3596], ["N", 0.6667, 0.6667, 0.3596], ["N", 0.8333, 1.0, 0.3596], ["N", 0.6667, 0.1667, 0.3596], ["N", 0.8333, 0.5, 0.3596], ["N", 0.0, 0.8333, 0.3596], ["N", 1.0, 0.3333, 0.3596], ["H", 0.3333, 1.0, 0.3381], ["H", 0.1667, 0.1667, 0.3381], ["H", 0.3333, 0.5, 0.3381], ["H", 0.5, 0.8333, 0.3381], ["H", 0.6667, 0.6667, 0.3381], ["H", 0.6667, 0.1667, 0.3381], ["H", 0.8333, 0.5, 0.3381], ["H", 0.0, 0.8333, 0.3381], ["H", 1.0, 0.3333, 0.3381], ["Ga", 0.0104, 0.5057, 0.9975], ["Ga", 0.1689, 0.8364, 0.0016], ["Ga", 0.0017, 0.001, 0.0009], ["Ga", 0.1709, 0.3341, 0.001], ["Ga", 0.3356, 0.672, 0.0005], ["Ga", 0.3358, 0.171, 0.0004], ["Ga", 0.4985, 0.5024, 0.0007], ["Ga", 0.6625, 0.8344, 0.9978], ["Ga", 0.4961, 0.0008, 0.0017], ["Ga", 0.6701, 0.3385, 0.9989], ["Ga", 0.8316, 0.6689, 0.9994], ["Ga", 0.8343, 0.1678, 0.0068], ["N", 0.1685, 0.6702, 0.014], ["N", 0.3339, 0.0051, 0.0148], ["N", 0.167, 0.1662, 0.0147], ["N", 0.334, 0.5043, 0.0141], ["N", 0.5022, 0.8375, 0.0144], ["N", 0.5037, 0.3363, 0.0135], ["N", 0.6653, 0.671, 0.0131], ["N", 0.8322, 0.9988, 0.0128], ["N", 0.6676, 0.1708, 0.0128], ["N", 0.84, 0.5029, 0.0117], ["N", 0.9975, 0.832, 0.0137], ["N", 0.0021, 0.335, 0.013], ["Ga", 0.1671, 0.6671, 0.0549], ["Ga", 0.333, 0.0007, 0.0554], ["Ga", 0.1671, 0.1665, 0.0552], ["Ga", 0.334, 0.5011, 0.055], ["Ga", 0.5005, 0.8333, 0.055], ["Ga", 0.5003, 0.3335, 0.0547], ["Ga", 0.6665, 0.6675, 0.0544], ["Ga", 0.8328, 0.9975, 0.0552], ["Ga", 0.6651, 0.1674, 0.0554], ["Ga", 0.8351, 0.5008, 0.0538], ["Ga", 0.9994, 0.8325, 0.0548], ["Ga", 0.0023, 0.3358, 0.0552], ["N", 0.0, 0.5, 0.0684], ["N", 0.1667, 0.8333, 0.0684], ["N", 0.0, 0.0, 0.0684], ["N", 0.1667, 0.3333, 0.0684], ["N", 0.3333, 0.6667, 0.0684], ["N", 0.3333, 0.1667, 0.0684], ["N", 0.5, 0.5, 0.0684], ["N", 0.6667, 0.8333, 0.0684], ["N", 0.5, 0.0, 0.0684], ["N", 0.6667, 0.3333, 0.0684], ["N", 0.8333, 0.6667, 0.0684], ["N", 0.8333, 0.1667, 0.0684], ["Ga", 0.0, 0.5, 0.1097], ["Ga", 0.1667, 0.8333, 0.1097], ["Ga", 0.0, 0.0, 0.1097], ["Ga", 0.1667, 0.3333, 0.1097], ["Ga", 0.3333, 0.6667, 0.1097], ["Ga", 0.3333, 0.1667, 0.1097], ["Ga", 0.5, 0.5, 0.1097], ["Ga", 0.6667, 0.8333, 0.1097], ["Ga", 0.5, 0.0, 0.1097], ["Ga", 0.6667, 0.3333, 0.1097], ["Ga", 0.8333, 0.6667, 0.1097], ["Ga", 0.8333, 0.1667, 0.1097], ["N", 0.1667, 0.6667, 0.1232], ["N", 0.3333, 1.0, 0.1232], ["N", 0.1667, 0.1667, 0.1232], ["N", 0.3333, 0.5, 0.1232], ["N", 0.5, 0.8333, 0.1232], ["N", 0.5, 0.3333, 0.1232], ["N", 0.6667, 0.6667, 0.1232], ["N", 0.8333, 1.0, 0.1232], ["N", 0.6667, 0.1667, 0.1232], ["N", 0.8333, 0.5, 0.1232], ["N", 0.0, 0.8333, 0.1232], ["N", 1.0, 0.3333, 0.1232], ["Ga", 0.1667, 0.6667, 0.1645], ["Ga", 0.3333, 1.0, 0.1645], ["Ga", 0.1667, 0.1667, 0.1645], ["Ga", 0.3333, 0.5, 0.1645], ["Ga", 0.5, 0.8333, 0.1645], ["Ga", 0.5, 0.3333, 0.1645], ["Ga", 0.6667, 0.6667, 0.1645], ["Ga", 0.8333, 1.0, 0.1645], ["Ga", 0.6667, 0.1667, 0.1645], ["Ga", 0.8333, 0.5, 0.1645], ["Ga", 0.0, 0.8333, 0.1645], ["Ga", 1.0, 0.3333, 0.1645], ["N", 0.0, 0.5, 0.178], ["N", 0.1667, 0.8333, 0.178], ["N", 0.0, 0.0, 0.178], ["N", 0.1667, 0.3333, 0.178], ["N", 0.3333, 0.6667, 0.178], ["N", 0.3333, 0.1667, 0.178], ["N", 0.5, 0.5, 0.178], ["N", 0.6667, 0.8333, 0.178], ["N", 0.5, 0.0, 0.178], ["N", 0.6667, 0.3333, 0.178], ["N", 0.8333, 0.6667, 0.178], ["N", 0.8333, 0.1667, 0.178], ["Ga", 0.0, 0.5, 0.2194], ["Ga", 0.1667, 0.8333, 0.2194], ["Ga", 0.0, 0.0, 0.2194], ["Ga", 0.1667, 0.3333, 0.2194], ["Ga", 0.3333, 0.6667, 0.2194], ["Ga", 0.3333, 0.1667, 0.2194], ["Ga", 0.5, 0.5, 0.2194], ["Ga", 0.6667, 0.8333, 0.2194], ["Ga", 0.5, 0.0, 0.2194], ["Ga", 0.6667, 0.3333, 0.2194], ["Ga", 0.8333, 0.6667, 0.2194], ["Ga", 0.8333, 0.1667, 0.2194], ["N", 0.1667, 0.6667, 0.2329], ["N", 0.3333, 1.0, 0.2329], ["N", 0.1667, 0.1667, 0.2329], ["N", 0.3333, 0.5, 0.2329], ["N", 0.5, 0.8333, 0.2329], ["N", 0.5, 0.3333, 0.2329], ["N", 0.6667, 0.6667, 0.2329], ["N", 0.8333, 1.0, 0.2329], ["N", 0.6667, 0.1667, 0.2329], ["N", 0.8333, 0.5, 0.2329], ["N", 0.0, 0.8333, 0.2329], ["N", 1.0, 0.3333, 0.2329], ["H", 0.3333, 1.0, 0.2544], ["H", 0.1667, 0.1667, 0.2544], ["H", 0.3333, 0.5, 0.2544], ["H", 0.5, 0.8333, 0.2544], ["H", 0.6667, 0.6667, 0.2544], ["H", 0.6667, 0.1667, 0.2544], ["H", 0.8333, 0.5, 0.2544], ["H", 0.0, 0.8333, 0.2544], ["H", 1.0, 0.3333, 0.2544], ["Ta", 0.1743, 0.5311, 0.7241], ["O", 0.9497, 0.151, 0.679], ["O", 0.3412, 0.1868, 0.8624], ["O", 0.4394, 0.4419, 0.783], ["Ta", 0.505, 0.8662, 0.7078], ["O", 0.5458, 0.0316, 0.7256], ["O", 0.4756, 0.0576, 0.8414], ["O", 0.1256, 0.8589, 0.8599], ["O", 0.4181, 0.2962, 0.7329], ["O", 0.2832, 0.9457, 0.8051], ["O", 0.9807, 0.796, 0.8121], ["Mg", 0.9548, 0.0921, 0.7206], ["O", 0.8877, 0.3598, 0.7926], ["O", 0.4859, 0.0012, 0.9631], ["Ta", 0.3231, 0.3417, 0.9341], ["O", 0.2682, 0.4632, 0.917], ["Mg", 0.4463, 0.4681, 0.7105], ["O", 0.6658, 0.8416, 0.6298], ["Ta", 0.9964, 0.3209, 0.6587], ["O", 0.3533, 0.7012, 0.9622], ["O", 0.1799, 0.8553, 0.6331], ["O", 0.1518, 0.163, 0.7277], ["O", 0.651, 0.6112, 0.7227], ["Mg", 0.6302, 0.0155, 0.7617], ["O", 0.7142, 0.0959, 0.8621], ["Ta", 0.5148, 0.8871, 0.9392], ["O", 0.8375, 0.1419, 0.6321], ["O", 0.2853, 0.4489, 0.7362], ["O", 0.8466, 0.1389, 0.7473], ["O", 0.4958, 0.4813, 0.9616], ["Ta", 0.7628, 0.7921, 0.7498], ["O", 0.0167, 0.9734, 0.6275], ["Ta", 0.729, 0.9968, 0.8319], ["O", 0.8662, 0.8808, 0.6701], ["O", 0.1806, 0.8658, 0.9633], ["Ta", 0.8204, 0.49, 0.6536], ["O", 0.3254, 0.1702, 0.9609], ["O", 0.6706, 0.3764, 0.6289], ["O", 0.5107, 0.3132, 0.818], ["Ta", 0.1573, 0.0413, 0.8769], ["O", 0.3965, 0.5638, 0.6817], ["O", 0.4271, 0.877, 0.7739], ["O", 0.8323, 0.3419, 0.6736], ["Ta", 0.928, 0.2217, 0.7821], ["O", 0.122, 0.2653, 0.7795], ["O", 0.1541, 0.0678, 0.8297], ["Ta", 0.6194, 0.5056, 0.8017], ["O", 0.7719, 0.5692, 0.9049], ["O", 0.2433, 0.7236, 0.8408], ["O", 0.9674, 0.4624, 0.6317], ["Ta", 0.0104, 0.855, 0.6558], ["O", 0.2052, 0.3294, 0.9641], ["Mg", 0.2302, 0.8063, 0.8902], ["O", 0.943, 0.1286, 0.8171], ["O", 0.3402, 0.7116, 0.7226], ["Ta", 0.66, 0.4944, 0.9403], ["O", 0.1752, 0.9845, 0.6774], ["Ta", 0.5565, 0.1036, 0.879], ["O", 0.7859, 0.6497, 0.9615], ["Ta", 0.772, 0.9851, 0.6603], ["O", 0.9294, 0.56, 0.8522], ["O", 0.6738, 0.5548, 0.8422], ["O", 0.3002, 0.1535, 0.7827], ["O", 0.071, 0.5097, 0.9612], ["Ta", 0.0784, 0.7158, 0.8315], ["O", 0.0357, 0.41, 0.7525], ["Ta", 0.2085, 0.587, 0.932], ["O", 0.3794, 0.007, 0.8941], ["O", 0.4691, 0.1521, 0.6803], ["O", 0.655, 0.3068, 0.8774], ["O", 0.9308, 0.6609, 0.6812], ["Ta", 0.4889, 0.6581, 0.6511], ["O", 0.644, 0.8556, 0.9593], ["Ta", 0.7549, 0.4963, 0.869], ["O", 0.629, 0.8473, 0.7391], ["O", 0.5419, 0.1547, 0.772], ["O", 0.4903, 0.9968, 0.629], ["O", 0.1119, 0.9063, 0.9098], ["O", 0.1282, 0.3371, 0.632], ["O", 0.673, 0.4636, 0.6793], ["O", 0.3479, 0.3018, 0.6819], ["Ta", 0.9371, 0.5169, 0.7662], ["O", 0.106, 0.4449, 0.6881], ["Mg", 0.6613, 0.2102, 0.7015], ["O", 0.5571, 0.8478, 0.8287], ["Mg", 0.3975, 0.8548, 0.8163], ["O", 0.5113, 0.5165, 0.6318], ["O", 0.293, 0.0079, 0.7307], ["Ta", 0.3611, 0.1357, 0.8251], ["O", 0.6761, 0.6816, 0.7854], ["O", 0.364, 0.1579, 0.6307], ["O", 0.7529, 0.4815, 0.7847], ["O", 0.7278, 0.0796, 0.7966], ["Mg", 0.4902, 0.3294, 0.6542], ["Ta", 0.2907, 0.3003, 0.7628], ["O", 0.3565, 0.6717, 0.63], ["O", 0.8873, 0.8934, 0.7223], ["Ta", 0.1626, 0.0026, 0.944], ["Ta", 0.9702, 0.9608, 0.8136], ["O", 0.0612, 0.615, 0.7324], ["O", 0.6101, 0.0212, 0.9109], ["O", 0.0086, 0.0568, 0.8747], ["O", 0.7794, 0.4122, 0.728], ["O", 0.4991, 0.4002, 0.9147], ["O", 0.6813, 0.0488, 0.6836], ["O", 0.3669, 0.7644, 0.9137], ["O", 0.8972, 0.9391, 0.7764], ["O", 0.8833, 0.672, 0.6304], ["O", 0.3862, 0.8751, 0.6787], ["O", 0.8129, 0.8795, 0.8367], ["Ta", 0.8031, 0.5796, 0.7147], ["Ta", 0.2883, 0.1488, 0.7067], ["O", 0.2184, 0.1688, 0.9143], ["O", 0.8797, 0.6756, 0.7486], ["O", 0.0638, 0.6352, 0.7927], ["O", 0.1067, 0.6167, 0.9061], ["Ta", 0.3717, 0.0095, 0.7669], ["Ta", 0.3633, 0.9999, 0.6542], ["O", 0.675, 0.3573, 0.9593], ["O", 0.0122, 0.9968, 0.962], ["O", 0.6046, 0.808, 0.6792]]}, "structure_after_r2scan": {"lattice_angstrom": [[9.567, 5.524, 0.0], [-9.567, 5.524, 0.0], [0.0, 0.0, 47.356]], "sites_fractional": [["Ga", 0.9978, 0.494, 0.593], ["Ga", 0.1674, 0.8329, 0.5933], ["Ga", 0.0026, 0.9974, 0.5905], ["Ga", 0.1633, 0.3316, 0.5941], ["Ga", 0.3342, 0.6659, 0.5917], ["Ga", 0.3344, 0.1624, 0.5934], ["Ga", 0.5011, 0.4981, 0.5925], ["Ga", 0.6683, 0.8337, 0.5911], ["Ga", 0.4989, 0.9979, 0.5912], ["Ga", 0.6655, 0.3335, 0.5909], ["Ga", 0.8387, 0.6663, 0.5916], ["Ga", 0.8325, 0.1618, 0.5932], ["N", 0.1648, 0.6634, 0.5803], ["N", 0.3317, 0.9966, 0.5781], ["N", 0.1693, 0.1683, 0.5799], ["N", 0.332, 0.4963, 0.5795], ["N", 0.5008, 0.8321, 0.578], ["N", 0.498, 0.3318, 0.5786], ["N", 0.6695, 0.6655, 0.5794], ["N", 0.8352, 0.9989, 0.5785], ["N", 0.6681, 0.1663, 0.5795], ["N", 0.835, 0.4985, 0.5782], ["N", 0.0029, 0.8308, 0.5777], ["N", 0.9972, 0.3288, 0.579], ["Ga", 0.166, 0.6665, 0.5383], ["Ga", 0.3326, 0.9996, 0.5376], ["Ga", 0.1679, 0.1679, 0.5383], ["Ga", 0.3328, 0.4989, 0.5381], ["Ga", 0.4999, 0.8333, 0.5373], ["Ga", 0.4991, 0.333, 0.5377], ["Ga", 0.6672, 0.6663, 0.5378], ["Ga", 0.8337, 0.0003, 0.5375], ["Ga", 0.6673, 0.1667, 0.5379], ["Ga", 0.8341, 0.5001, 0.5375], ["Ga", 0.0007, 0.8328, 0.5372], ["Ga", 0.9997, 0.3327, 0.538], ["N", 0.0, 0.5, 0.5241], ["N", 0.1667, 0.8333, 0.5241], ["N", 0.0, 0.0, 0.5241], ["N", 0.1667, 0.3333, 0.5241], ["N", 0.3333, 0.6667, 0.5241], ["N", 0.3333, 0.1667, 0.5241], ["N", 0.5, 0.5, 0.5241], ["N", 0.6667, 0.8333, 0.5241], ["N", 0.5, 0.0, 0.5241], ["N", 0.6667, 0.3333, 0.5241], ["N", 0.8333, 0.6667, 0.5241], ["N", 0.8333, 0.1667, 0.5241], ["Ga", 0.0, 0.5, 0.4828], ["Ga", 0.1667, 0.8333, 0.4828], ["Ga", 0.0, 0.0, 0.4828], ["Ga", 0.1667, 0.3333, 0.4828], ["Ga", 0.3333, 0.6667, 0.4828], ["Ga", 0.3333, 0.1667, 0.4828], ["Ga", 0.5, 0.5, 0.4828], ["Ga", 0.6667, 0.8333, 0.4828], ["Ga", 0.5, 0.0, 0.4828], ["Ga", 0.6667, 0.3333, 0.4828], ["Ga", 0.8333, 0.6667, 0.4828], ["Ga", 0.8333, 0.1667, 0.4828], ["N", 0.1667, 0.6667, 0.4693], ["N", 0.3333, 1.0, 0.4693], ["N", 0.1667, 0.1667, 0.4693], ["N", 0.3333, 0.5, 0.4693], ["N", 0.5, 0.8333, 0.4693], ["N", 0.5, 0.3333, 0.4693], ["N", 0.6667, 0.6667, 0.4693], ["N", 0.8333, 1.0, 0.4693], ["N", 0.6667, 0.1667, 0.4693], ["N", 0.8333, 0.5, 0.4693], ["N", 0.0, 0.8333, 0.4693], ["N", 1.0, 0.3333, 0.4693], ["Ga", 0.1667, 0.6667, 0.428], ["Ga", 0.3333, 1.0, 0.428], ["Ga", 0.1667, 0.1667, 0.428], ["Ga", 0.3333, 0.5, 0.428], ["Ga", 0.5, 0.8333, 0.428], ["Ga", 0.5, 0.3333, 0.428], ["Ga", 0.6667, 0.6667, 0.428], ["Ga", 0.8333, 1.0, 0.428], ["Ga", 0.6667, 0.1667, 0.428], ["Ga", 0.8333, 0.5, 0.428], ["Ga", 0.0, 0.8333, 0.428], ["Ga", 1.0, 0.3333, 0.428], ["N", 0.0, 0.5, 0.4144], ["N", 0.1667, 0.8333, 0.4144], ["N", 0.0, 0.0, 0.4144], ["N", 0.1667, 0.3333, 0.4144], ["N", 0.3333, 0.6667, 0.4144], ["N", 0.3333, 0.1667, 0.4144], ["N", 0.5, 0.5, 0.4144], ["N", 0.6667, 0.8333, 0.4144], ["N", 0.5, 0.0, 0.4144], ["N", 0.6667, 0.3333, 0.4144], ["N", 0.8333, 0.6667, 0.4144], ["N", 0.8333, 0.1667, 0.4144], ["Ga", 0.0, 0.5, 0.3731], ["Ga", 0.1667, 0.8333, 0.3731], ["Ga", 0.0, 0.0, 0.3731], ["Ga", 0.1667, 0.3333, 0.3731], ["Ga", 0.3333, 0.6667, 0.3731], ["Ga", 0.3333, 0.1667, 0.3731], ["Ga", 0.5, 0.5, 0.3731], ["Ga", 0.6667, 0.8333, 0.3731], ["Ga", 0.5, 0.0, 0.3731], ["Ga", 0.6667, 0.3333, 0.3731], ["Ga", 0.8333, 0.6667, 0.3731], ["Ga", 0.8333, 0.1667, 0.3731], ["N", 0.1667, 0.6667, 0.3596], ["N", 0.3333, 1.0, 0.3596], ["N", 0.1667, 0.1667, 0.3596], ["N", 0.3333, 0.5, 0.3596], ["N", 0.5, 0.8333, 0.3596], ["N", 0.5, 0.3333, 0.3596], ["N", 0.6667, 0.6667, 0.3596], ["N", 0.8333, 1.0, 0.3596], ["N", 0.6667, 0.1667, 0.3596], ["N", 0.8333, 0.5, 0.3596], ["N", 0.0, 0.8333, 0.3596], ["N", 1.0, 0.3333, 0.3596], ["H", 0.3333, 1.0, 0.3381], ["H", 0.1667, 0.1667, 0.3381], ["H", 0.3333, 0.5, 0.3381], ["H", 0.5, 0.8333, 0.3381], ["H", 0.6667, 0.6667, 0.3381], ["H", 0.6667, 0.1667, 0.3381], ["H", 0.8333, 0.5, 0.3381], ["H", 0.0, 0.8333, 0.3381], ["H", 1.0, 0.3333, 0.3381], ["Ga", 0.0098, 0.5054, 0.9974], ["Ga", 0.1675, 0.8363, 0.0011], ["Ga", 0.0009, 0.0011, 0.0011], ["Ga", 0.1703, 0.3341, 0.0006], ["Ga", 0.3341, 0.6716, 0.0005], ["Ga", 0.3337, 0.1699, 0.9998], ["Ga", 0.4976, 0.5021, 0.0002], ["Ga", 0.6612, 0.8346, 0.9977], ["Ga", 0.4943, 0.9996, 0.0013], ["Ga", 0.6689, 0.3383, 0.9987], ["Ga", 0.8302, 0.6685, 0.9991], ["Ga", 0.8337, 0.1679, 0.0062], ["N", 0.1677, 0.6705, 0.014], ["N", 0.3325, 0.0047, 0.0147], ["N", 0.1666, 0.1666, 0.0147], ["N", 0.3338, 0.5044, 0.014], ["N", 0.5011, 0.8372, 0.0145], ["N", 0.5022, 0.3357, 0.0133], ["N", 0.6642, 0.6709, 0.013], ["N", 0.831, 0.9989, 0.0129], ["N", 0.6665, 0.1701, 0.0127], ["N", 0.8392, 0.5026, 0.0118], ["N", 0.9962, 0.8316, 0.0137], ["N", 0.0016, 0.3348, 0.0131], ["Ga", 0.1669, 0.6673, 0.0547], ["Ga", 0.3327, 0.0008, 0.0551], ["Ga", 0.1673, 0.1667, 0.0551], ["Ga", 0.3341, 0.5012, 0.0548], ["Ga", 0.5002, 0.8332, 0.0549], ["Ga", 0.4999, 0.3334, 0.0544], ["Ga", 0.6662, 0.6674, 0.0542], ["Ga", 0.8326, 0.9976, 0.0551], ["Ga", 0.6649, 0.1673, 0.0551], ["Ga", 0.835, 0.5009, 0.0536], ["Ga", 0.9993, 0.8323, 0.0547], ["Ga", 0.0022, 0.3357, 0.0551], ["N", 0.0, 0.5, 0.0684], ["N", 0.1667, 0.8333, 0.0684], ["N", 0.0, 0.0, 0.0684], ["N", 0.1667, 0.3333, 0.0684], ["N", 0.3333, 0.6667, 0.0684], ["N", 0.3333, 0.1667, 0.0684], ["N", 0.5, 0.5, 0.0684], ["N", 0.6667, 0.8333, 0.0684], ["N", 0.5, 0.0, 0.0684], ["N", 0.6667, 0.3333, 0.0684], ["N", 0.8333, 0.6667, 0.0684], ["N", 0.8333, 0.1667, 0.0684], ["Ga", 0.0, 0.5, 0.1097], ["Ga", 0.1667, 0.8333, 0.1097], ["Ga", 0.0, 0.0, 0.1097], ["Ga", 0.1667, 0.3333, 0.1097], ["Ga", 0.3333, 0.6667, 0.1097], ["Ga", 0.3333, 0.1667, 0.1097], ["Ga", 0.5, 0.5, 0.1097], ["Ga", 0.6667, 0.8333, 0.1097], ["Ga", 0.5, 0.0, 0.1097], ["Ga", 0.6667, 0.3333, 0.1097], ["Ga", 0.8333, 0.6667, 0.1097], ["Ga", 0.8333, 0.1667, 0.1097], ["N", 0.1667, 0.6667, 0.1232], ["N", 0.3333, 1.0, 0.1232], ["N", 0.1667, 0.1667, 0.1232], ["N", 0.3333, 0.5, 0.1232], ["N", 0.5, 0.8333, 0.1232], ["N", 0.5, 0.3333, 0.1232], ["N", 0.6667, 0.6667, 0.1232], ["N", 0.8333, 1.0, 0.1232], ["N", 0.6667, 0.1667, 0.1232], ["N", 0.8333, 0.5, 0.1232], ["N", 0.0, 0.8333, 0.1232], ["N", 1.0, 0.3333, 0.1232], ["Ga", 0.1667, 0.6667, 0.1645], ["Ga", 0.3333, 1.0, 0.1645], ["Ga", 0.1667, 0.1667, 0.1645], ["Ga", 0.3333, 0.5, 0.1645], ["Ga", 0.5, 0.8333, 0.1645], ["Ga", 0.5, 0.3333, 0.1645], ["Ga", 0.6667, 0.6667, 0.1645], ["Ga", 0.8333, 1.0, 0.1645], ["Ga", 0.6667, 0.1667, 0.1645], ["Ga", 0.8333, 0.5, 0.1645], ["Ga", 0.0, 0.8333, 0.1645], ["Ga", 1.0, 0.3333, 0.1645], ["N", 0.0, 0.5, 0.178], ["N", 0.1667, 0.8333, 0.178], ["N", 0.0, 0.0, 0.178], ["N", 0.1667, 0.3333, 0.178], ["N", 0.3333, 0.6667, 0.178], ["N", 0.3333, 0.1667, 0.178], ["N", 0.5, 0.5, 0.178], ["N", 0.6667, 0.8333, 0.178], ["N", 0.5, 0.0, 0.178], ["N", 0.6667, 0.3333, 0.178], ["N", 0.8333, 0.6667, 0.178], ["N", 0.8333, 0.1667, 0.178], ["Ga", 0.0, 0.5, 0.2194], ["Ga", 0.1667, 0.8333, 0.2194], ["Ga", 0.0, 0.0, 0.2194], ["Ga", 0.1667, 0.3333, 0.2194], ["Ga", 0.3333, 0.6667, 0.2194], ["Ga", 0.3333, 0.1667, 0.2194], ["Ga", 0.5, 0.5, 0.2194], ["Ga", 0.6667, 0.8333, 0.2194], ["Ga", 0.5, 0.0, 0.2194], ["Ga", 0.6667, 0.3333, 0.2194], ["Ga", 0.8333, 0.6667, 0.2194], ["Ga", 0.8333, 0.1667, 0.2194], ["N", 0.1667, 0.6667, 0.2329], ["N", 0.3333, 1.0, 0.2329], ["N", 0.1667, 0.1667, 0.2329], ["N", 0.3333, 0.5, 0.2329], ["N", 0.5, 0.8333, 0.2329], ["N", 0.5, 0.3333, 0.2329], ["N", 0.6667, 0.6667, 0.2329], ["N", 0.8333, 1.0, 0.2329], ["N", 0.6667, 0.1667, 0.2329], ["N", 0.8333, 0.5, 0.2329], ["N", 0.0, 0.8333, 0.2329], ["N", 1.0, 0.3333, 0.2329], ["H", 0.3333, 1.0, 0.2544], ["H", 0.1667, 0.1667, 0.2544], ["H", 0.3333, 0.5, 0.2544], ["H", 0.5, 0.8333, 0.2544], ["H", 0.6667, 0.6667, 0.2544], ["H", 0.6667, 0.1667, 0.2544], ["H", 0.8333, 0.5, 0.2544], ["H", 0.0, 0.8333, 0.2544], ["H", 1.0, 0.3333, 0.2544], ["Ta", 0.1544, 0.515, 0.7251], ["O", 0.9409, 0.1402, 0.6794], ["O", 0.3313, 0.168, 0.8627], ["O", 0.4086, 0.4199, 0.785], ["Ta", 0.4874, 0.8471, 0.7076], ["O", 0.5276, 0.0107, 0.7254], ["O", 0.4592, 0.038, 0.8409], ["O", 0.1102, 0.8481, 0.8607], ["O", 0.403, 0.2841, 0.7341], ["O", 0.2534, 0.9161, 0.8065], ["O", 0.9643, 0.7866, 0.812], ["Mg", 0.9406, 0.0819, 0.7214], ["O", 0.8611, 0.339, 0.7935], ["O", 0.4771, 0.9952, 0.9632], ["Ta", 0.3195, 0.3364, 0.9338], ["O", 0.2653, 0.4566, 0.916], ["Mg", 0.4339, 0.4583, 0.7115], ["O", 0.6599, 0.8348, 0.6301], ["Ta", 0.9886, 0.3099, 0.6586], ["O", 0.3497, 0.6996, 0.9623], ["O", 0.1744, 0.8513, 0.6328], ["O", 0.1383, 0.1491, 0.7265], ["O", 0.6441, 0.5954, 0.7225], ["Mg", 0.6033, 0.9914, 0.762], ["O", 0.6879, 0.0664, 0.8626], ["Ta", 0.5119, 0.8855, 0.9388], ["O", 0.8319, 0.1372, 0.6327], ["O", 0.2656, 0.4331, 0.7369], ["O", 0.8247, 0.1249, 0.747], ["O", 0.4937, 0.4806, 0.9613], ["Ta", 0.7425, 0.7706, 0.7497], ["O", 0.0037, 0.9658, 0.6281], ["Ta", 0.7074, 0.9738, 0.8318], ["O", 0.8581, 0.8693, 0.6712], ["O", 0.1716, 0.8617, 0.9631], ["Ta", 0.8171, 0.4832, 0.6537], ["O", 0.3195, 0.168, 0.9606], ["O", 0.6663, 0.371, 0.629], ["O", 0.4897, 0.2928, 0.8174], ["Ta", 0.1403, 0.0312, 0.8769], ["O", 0.3937, 0.5611, 0.6824], ["O", 0.3976, 0.8514, 0.7738], ["O", 0.8276, 0.334, 0.6737], ["Ta", 0.9042, 0.203, 0.7821], ["O", 0.093, 0.232, 0.7781], ["O", 0.1399, 0.0566, 0.8302], ["Ta", 0.5951, 0.4877, 0.8024], ["O", 0.764, 0.5616, 0.9042], ["O", 0.2306, 0.7142, 0.8432], ["O", 0.9635, 0.4558, 0.6318], ["Ta", 0.0006, 0.8457, 0.6559], ["O", 0.2031, 0.3318, 0.9638], ["Mg", 0.2364, 0.7847, 0.8849], ["O", 0.9212, 0.1154, 0.8181], ["O", 0.3143, 0.6962, 0.7223], ["Ta", 0.6576, 0.4914, 0.94], ["O", 0.1675, 0.9777, 0.6769], ["Ta", 0.5408, 0.0923, 0.8786], ["O", 0.783, 0.6464, 0.9615], ["Ta", 0.7651, 0.9773, 0.6611], ["O", 0.9174, 0.5571, 0.851], ["O", 0.6512, 0.5382, 0.8426], ["O", 0.2764, 0.1279, 0.7824], ["O", 0.0695, 0.5064, 0.9614], ["Ta", 0.0701, 0.715, 0.8306], ["O", 0.0217, 0.3993, 0.7554], ["Ta", 0.2087, 0.5815, 0.932], ["O", 0.3649, 0.9864, 0.8944], ["O", 0.4584, 0.1412, 0.6812], ["O", 0.6471, 0.2956, 0.8763], ["O", 0.9247, 0.6516, 0.681], ["Ta", 0.4834, 0.6516, 0.6511], ["O", 0.6421, 0.8576, 0.9596], ["Ta", 0.7434, 0.4869, 0.8683], ["O", 0.6037, 0.8222, 0.739], ["O", 0.5135, 0.1249, 0.7733], ["O", 0.4859, 0.993, 0.6294], ["O", 0.0833, 0.902, 0.9101], ["O", 0.1234, 0.3294, 0.6323], ["O", 0.6707, 0.4528, 0.6798], ["O", 0.3442, 0.2979, 0.6825], ["Ta", 0.9139, 0.4978, 0.7679], ["O", 0.0955, 0.4291, 0.6892], ["Mg", 0.6507, 0.1969, 0.7028], ["O", 0.5379, 0.8221, 0.828], ["Mg", 0.3793, 0.8319, 0.816], ["O", 0.5082, 0.511, 0.6322], ["O", 0.2773, 0.9951, 0.7302], ["Ta", 0.3435, 0.1151, 0.825], ["O", 0.6482, 0.6597, 0.7851], ["O", 0.3602, 0.1541, 0.6311], ["O", 0.7324, 0.4662, 0.7862], ["O", 0.705, 0.057, 0.7963], ["Mg", 0.4872, 0.3232, 0.6549], ["Ta", 0.2698, 0.2807, 0.7629], ["O", 0.3505, 0.6651, 0.6303], ["O", 0.8685, 0.8843, 0.7237], ["Ta", 0.1527, 0.9977, 0.9435], ["Ta", 0.9539, 0.9514, 0.8137], ["O", 0.0191, 0.5825, 0.7304], ["O", 0.6051, 0.0266, 0.912], ["O", 0.9981, 0.0569, 0.8744], ["O", 0.7546, 0.3886, 0.7293], ["O", 0.4949, 0.3933, 0.9149], ["O", 0.6738, 0.0404, 0.6842], ["O", 0.372, 0.754, 0.913], ["O", 0.8687, 0.9192, 0.7776], ["O", 0.8789, 0.6663, 0.6303], ["O", 0.3746, 0.8628, 0.678], ["O", 0.8, 0.8662, 0.8378], ["Ta", 0.7994, 0.5623, 0.7154], ["Ta", 0.2792, 0.1399, 0.7062], ["O", 0.2133, 0.1638, 0.9139], ["O", 0.8614, 0.6609, 0.75], ["O", 0.0459, 0.6199, 0.7929], ["O", 0.1086, 0.6143, 0.9065], ["Ta", 0.3421, 0.9851, 0.7671], ["Ta", 0.3553, 0.9917, 0.6542], ["O", 0.6725, 0.3547, 0.9593], ["O", 0.0078, 0.9983, 0.9625], ["O", 0.5982, 0.8015, 0.6793]]}, "definitions": "The barrier for holes is the channel's valence edge less the insulator's, and that for electrons is the insulator's conduction edge less the channel's. By our own rule, the glass's valence edge passes over one filled level for every 20 anions, which in oxides usually puts it 0.2 to 0.7 eV under the highest, and with nitrogen can put it further. Its conduction edge passes over up to as many empty levels that are spread over fewer than ten atoms.", "run_times": ["r²SCAN and HSE06 on the channel's crystal (4 atoms): 11 s on 16 vCPUs (Intel Xeon).", "melt, quench and vibrations of the glass with PET-MAD, 6 runs (96 atoms): 1,979 to 2,067 s each on 4 vCPUs (AMD EPYC).", "r²SCAN relaxation of the glass in the DFT code, 6 runs (96 atoms): 147 to 316 s each on 16 vCPUs (AMD EPYC).", "levels of the glass in the DFT code, once with HSE06 and twice with dielectric-dependent PBE0, 6 runs (96 atoms): 260 to 437 s each on 16 vCPUs (AMD EPYC, Intel Xeon).", "melt and quench of the insulator on the channel with PET-MAD, 10 runs (289 atoms): 551 to 1,463 s each on 16 vCPUs (AMD EPYC, Intel Xeon).", "r²SCAN relaxation of the stack in the DFT code, 10 runs (379 atoms): 407 to 1,831 s each on 16 vCPUs (Intel Xeon)."]}